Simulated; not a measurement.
{"formula": "ScRh4Sn3", "space_group": "I4/mmm", "property": "Mössbauer parameters", "of": {"nucleus": "119Sn"}, "method": {"name": "r²SCAN", "program": "dft", "known_error": "In our tests its isomer shifts missed 27 measured ones by 0.12 mm/s on average, and its splittings were typically a quarter off, and too large for tin(II)."}, "notes": ["The parameters are for atoms at rest. Velocities are for the γ ray of 23.87 keV. The splitting has the sign of eQVzz, for the excited level's tabulated quadrupole moment Q of −132 mb (Stone, IAEA, INDC(NDS)-0833, 2021). A site's number counts its element's sites in the structure's order.", "The isomer shift is against CaSnO₃ or SnO₂, from the density at the nucleus by a straight line that is fitted to the measured shifts of 27 sites. How well it ranks similar crystals hasn't been tested.", "Spin–orbit coupling is left out, which can move the gradients at and beside Sn. In our tests it moved some heavy elements' by next to nothing, and Bi's in Bi₂Se₃ by over half."], "values": {"sites": {"Sn1": {"isomer_shift_mm_per_s": 1.43, "quadrupole_splitting_mm_per_s": -0.33, "Vzz_1e21_V_per_m2": 3.95, "asymmetry": 0, "Vzz_axis": "along c"}, "Sn2": {"isomer_shift_mm_per_s": 1.42, "quadrupole_splitting_mm_per_s": 0.68, "Vzz_1e21_V_per_m2": -8.23, "asymmetry": 0, "Vzz_axis": "along c"}}, "mean_isomer_shift_mm_per_s": 1.42}, "structure": {"cell": {"a": 4.37, "c": 13.948}, "sites": [["Sc", "2a", 0, 0, 0], ["Rh", "8g", 0, 0.5, 0.1263], ["Sn", "2b", 0, 0, 0.5], ["Sn", "4e", 0, 0, 0.2484]], "relaxed_in": "r²SCAN", "starting_structure": "a calculated one from the Alexandria database"}, "ground_state": {"method": "r²SCAN", "program": "dft", "energy_above_hull_meV_per_atom": 97, "magnetic_order": "none"}, "notes_on_the_results": {"notes": ["By Löwdin's projections, Sn1's valence shell holds 1.31 s and 2.84 p electrons, of which the p orbital along the axis of Vzz holds 0.89 electrons, and the two across it 0.97 each on average; Sn2's valence shell holds 1.27 s and 2.68 p electrons, of which the p orbital along the axis of Vzz holds 0.98 electrons, and the two across it 0.85 each on average. These counts move charge from anions to cations, so they compare only between sites with like neighbours, and to about 0.03 electron. In our tests an imbalance of under 0.2 electron followed the gradient poorly. In a few test crystals an s electron was worth about +3.6 mm/s of shift, and a p electron −0.4."]}, "run_times": {"this_property": ["r²SCAN single point with electric field gradients (8 atoms, 3,087 k-points): 8 s on 16 vCPUs (AMD EPYC).", "r²SCAN single point with electric field gradients (8 atoms, 1,728 k-points): 57 s on 4 vCPUs (Intel Xeon).", "r²SCAN single point (8 atoms, 800 k-points): 45 s on 4 vCPUs (Intel Xeon).", "Together these used 8.9 vCPU-minutes."]}}